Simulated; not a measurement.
{"formula": "Ba3SrSi2O8", "space_group": "P-3m1", "property": "band gap", "method": {"name": "HSE06, without phonons or spin–orbit coupling, but for the values that name the coupling", "program": "dft"}, "structure": {"cell": {"a": 5.871, "c": 7.515}, "sites": [["Ba", "1a", 0, 0, 0], ["Ba", "2d", "1/3", "2/3", 0.3234], ["Sr", "1b", 0, 0, 0.5], ["Si", "2d", "1/3", "2/3", 0.7869], ["O", "2d", "1/3", "2/3", 1.0009], ["O", "6i", 0.1833, 0.8167, 0.7046]], "relaxed_in": "r²SCAN", "starting_structure": "a calculated one, made by putting other elements into a structure from the Materials Project or the Crystallography Open Database and relaxing it with the learned potential PET-OMat"}, "values": {"band_gap_eV": 6.17, "gap_type": "direct", "valence_top_at": "Γ", "conduction_bottom_at": "Γ", "least_direct_gap_eV": 6.17, "band_gap_with_spin_orbit_eV": 6.15}, "ground_state": {"method": "r²SCAN", "program": "dft", "energy_above_hull_meV_per_atom": 43, "band_gap_eV": 5.29, "magnetic_order": "none"}, "notes_on_the_results": {"notes": ["The gap with spin–orbit coupling is HSE06's, less the 0.02 eV that the coupling takes from the gap in r²SCAN on this structure."], "on_the_method": {"known_error": "In our tests on 19 crystals other than halides to which it gave over 6 eV, HSE06 missed the measured gap, mostly an edge of absorption, by 0.65 eV on average, and was usually too narrow."}}, "run_times": {"this_property": ["HSE06 single point with band energies (14 atoms, 36 k-points, bands at 3 k-points): 14 s on 16 vCPUs (AMD EPYC).", "r²SCAN+SOC single point with band energies (14 atoms, 48 k-points, with a search for the band edges over many further k-points): 12 s on 16 vCPUs (AMD EPYC).", "Together these used 6.9 vCPU-minutes.", "Of these, the runs added for a study of the band edges with spin–orbit coupling (methods run: r²SCAN+SOC) used 3.2 vCPU-minutes.", "A calculation may also rest on runs that weren't added for it."]}}